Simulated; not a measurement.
{"property": "adsorption energy beyond DFT", "adsorbate": "pyridine", "adsorbate_name": "pyridine", "adsorbate_formula": "C5H5N", "surface": "Ru(0001), with a quarter layer of O in hcp hollows (2×2)", "series": ["Adsorption of aromatic rings on Ru(0001), with a quarter layer of O in hcp hollows (2×2), changing the ring", "Adsorption of pyridine on metals with adsorbed O, changing the metal, with its usual cover of O", "Adsorption of pyridine on the metals, nitrides and oxides that meet in selective deposition, changing the surface", "Adsorption of pyridine on Ru(0001), changing how the surface is ended"], "definition": "The energy of the slab with one adsorbate, less those of the relaxed clean slab and the free adsorbate, so that a negative one means binding. It has no zero-point, thermal or spin–orbit term.", "slab": "The slab was cut from the bulk crystal, with 4 atomic layers. The lowest 2 are held at the bulk's places. Its cell has 64 Ru and 4 O, and one adsorbate on one side, which is 0.99 per nm².", "structures": "A value beyond DFT is from single points on r²SCAN+rVV10's lattice and structures, and not at its own minimum. The structure with the adsorbate is the lowest found in which it stays whole, from poses that learned potentials proposed. Its N is bonded to 1 Ru of the surface.", "methods": {"RPA": "Exact exchange and the RPA's correlation on PBEsol's orbitals, with PAW, cutoffs of 570 eV for the orbitals and 200 eV for the response, and the DFT code's own corrections for that cutoff and for the mesh. It takes the whole slab, without spin, in a cell 26 Å high, with a shifted 2×2 mesh, and the free adsorbate in a box. The slab has Fermi–Dirac smearing of 0.1 eV.", "the functionals": "Plane-wave PAW DFT, with a dipole correction and Gaussian smearing of 0.2 eV, extrapolated to none. r²SCAN+rVV10 relaxed the slabs at a cutoff of 570 eV with a shifted 2×2 mesh, and their energies are single points with a shifted 3×3 mesh. rev-vdW-DF2 and vdW-DF2 each relaxed the lowest structure and its references again, with no search of its own (so a looser form may be lower in it) and with the slab scaled to its own lattice, at 510 eV (570 for vdW-DF2). The free adsorbate is in a box, at Γ with 0.01 eV of smearing, relaxed from a conformer that the learned potential OrbMol chose. The DFT code's cutoffs are the middle of a smooth edge, and its single points have its search for lower electronic states. The slab's runs have no spin."}, "known_errors": {"beyond DFT": "This sort of face and adsorbate is unchecked against measurements. Against 16 measured energies of NH₃ and small organic molecules on Cu, Ag, Au and Pt, RPA erred by 0.12 eV (18%) on average, and missed our marks for changes between like cases; r²SCAN+rVV10 erred by 0.22 eV (31%) in the same cases. In tests of convergence alone, a finer mesh or a higher response cutoff moved the RPA by 0.01 eV (1%) on average.", "the functionals": "This sort of face wasn't checked against measurements. On others r²SCAN+rVV10 mostly bound small adsorbates too strongly, with mean errors of 23% for atoms, radicals and CO on bare metals, 31% for other molecules there and 41% on bare conducting compounds. Against the RPA on its own structures, on Cu, Ru, Mo and TiN, r²SCAN+rVV10 bound molecules more strongly by 0.42 eV on average (44%, in 38 cases), and atoms and radicals by 0.45 eV (12%, in 17). rev-vdW-DF2 did so by 21% and 13%. In 70 random cases, two searches that were at least as thorough as this one differed by over 0.05 eV in five (by up to 1.2 eV, or about 50%), and in a sixth only one of them found a minimum with the molecule whole. So a lower structure is missed in a few per cent or more. In 25 cases, 1.3 to 2 times the area moved the energy by 0.02 eV on average (1%), and 0.19 at most. On ten metallic faces two more held layers moved CO's and O's energies by 0.06 eV on average (2%), and by 0.13 at most."}, "adsorption_energy_eV": {"RPA": -1.35, "r²SCAN+rVV10": -1.59, "rev-vdW-DF2": -1.42, "vdW-DF2": -1.12}, "agreement": "All the methods agree on the sign.", "structure": {"about": "In Å, from the slab's nearest atom, with z along the outward normal.", "cell_ang": [[10.788, 0.0, 0.0], [-5.394, 9.343, 0.0], [0.0, 0.0, 28.0]], "adsorbate": ["C 0.01 0.80 4.95", "C -1.18 0.63 4.25", "C -1.14 0.33 2.90", "N 0.00 0.20 2.21", "C 1.15 0.34 2.90", "C 1.19 0.64 4.25", "H 0.01 1.04 6.00", "H -2.14 0.74 4.73", "H -2.06 0.20 2.35", "H 2.07 0.21 2.35", "H 2.16 0.74 4.73"], "nearest_atoms_of_the_slab": ["Ru 0.00 0.00 0.00", "O -2.70 -1.59 1.12", "O 2.71 -1.59 1.11", "Ru 2.72 0.07 -0.04", "Ru -2.72 0.07 -0.04", "O 0.01 3.10 1.12", "Ru 1.44 2.29 -0.02", "Ru -1.43 2.29 -0.02", "Ru 1.28 -2.40 -0.02", "Ru -1.27 -2.41 -0.01", "Ru 3.97 2.28 -0.02", "Ru -3.96 2.27 -0.02"]}, "run_times": ["the RPA on PBEsol's orbitals, in the DFT code, 2 runs (68 to 79 atoms): 215 to 236 s each on one H200.", "the RPA on PBEsol's orbitals, for the free adsorbate, in the DFT code (11 atoms): 29 s on one H200."]}